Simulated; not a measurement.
{"title": "SiH₃Cl(g) → SiH₂Cl* + H*, at two neighbouring atoms of a step's edge (bare Si and bare Si) on otherwise H-covered Si(001)-2×1 with unrebonded SB steps", "sort": "dissociative adsorption", "process": "epitaxy on Si from the vapour, or its doping, pretreatment or contamination", "equation": "SiH₃Cl(g) → SiH₂Cl* + H*", "surface": "H-covered Si(001)-2×1 with unrebonded SB steps: a strip of the top layer, three dimers long, that repeats every eight surface spacings. The steps cross its dimer rows, and each atom of their edges keeps a dangling bond. Each dangling bond bears H, except at the reacting site. The site is two neighbouring atoms of a step's edge (Si and Si), which are bare. What it costs to uncover a site isn't counted. In the equation, * marks a group on the surface.", "molecules": ["chlorosilane"], "series": [{"series": "dissociative adsorption, as the face changes (reaction: SiH₃Cl(g) → SiH₂Cl* + H*; crystal: Si; cover of the other sites: H)", "what_changes": "the face", "here": "(001)-2×1 with unrebonded SB steps, at two neighbouring atoms of a step's edge (bare Si and bare Si)"}, {"series": "dissociative adsorption, as the reaction changes (crystal: Si; face: (001)-2×1 with unrebonded SB steps; cover of the other sites: H; at two neighbouring atoms of a step's edge (bare Si and bare Si))", "what_changes": "the reaction", "here": "SiH₃Cl(g) → SiH₂Cl* + H*"}], "method": {"slab": "The slab has 7 atomic layers, and was built at the bulk's r²SCAN+rVV10 lattice constants. Its lowest two layers are held, as is the underside's ending of H. The top's reconstruction and cover were chosen, and weren't tested against others. For this record DFT relaxed all but the 128 held atoms of the slab's 302 (Si₂₀₄H₉₈), in a periodic cell of 15.37 by 30.75 Å at 90° (4.73 nm²) that is 25 Å high.", "dft": "Plane-wave PAW DFT in our DFT code, with a cutoff of 510 eV (around which the plane waves fade out), the single k-point (0.25, 0.25), Gaussian smearing of 0.02 eV and a dipole correction. Each gas is one molecule in a box, at the same cutoff. Structures were converged on r²SCAN+rVV10's own forces, to 0.03 eV/Å unless a doubt says otherwise, by our optimiser, in which a learned potential only chooses the next point. Each energy is then a single point with a search for lower electronic states, magnetic ones included. The values in HSE06-D3(BJ), rev-vdW-DF2 and RPBE are such single points on r²SCAN+rVV10's structures, and not those methods' own minima or saddles. RPBE has no dispersion term, so can put a state that dispersion binds, as it does a large adsorbed molecule, far too high.", "search": "Paths were searched with the potential PET-MAD (PET-MAD-S 1.6, learned from r²SCAN without spin), with D3(BJ) added. From 2 choices of reacting atoms it relaxed 101 poses with the bonds half made, tried to climb from 10 of them to saddles, and drove the bonds from 10 other starts, and found 11 paths, repeats included. DFT puts this surface lowest with parallel spins on its two bare atoms, but the potential knows no spin and searched on the closed shell's structure, so a radical's route could have been missed. 3 of the lowest paths were then tried in DFT. The record gives one that runs downhill from the gas if there is one, and otherwise the lowest, preferring those without side reactions. Each saddle has a negative curvature in DFT, and was followed down on both sides. A lower path, or another reaction altogether, may exist. Any barrier between the gas and the path's start wasn't searched for in DFT.", "zero_point_terms": "They are harmonic, from the vibrations of 14 atoms at and around the reacting bonds, with all the others held. Each is for r²SCAN+rVV10's own states, and needn't suit a method whose value is between others.", "warnings": "The optimiser's points go through the program's interface for dynamics, which can warn of a trajectory's energy whenever the search jumps to an unrelated structure. A real change of electronic state at a given structure shows against its single point, and is then listed as a doubt."}, "known_errors": ["This sort of step missed our check against measurements. Against 3 measured activation energies of hydrides' and HCl's sticking on Si(001) and Ge(001), with zero-point terms added and the lowest of our mechanisms for each, r²SCAN+rVV10 was off by 0.33 eV on average (98% of their mean size), and too low in each. On the same structures the error was 0.26 eV (77%) in HSE06-D3(BJ), 0.21 eV (62%) in rev-vdW-DF2, 0.19 eV (57%) in RPBE. An apparent activation energy of sticking is only a rough measure of the saddle's energy from the gas.", "In 94 random steps of this kind, a second search with two to four times the tries found a path more than 0.1 eV lower, or one with no barrier, in 6, where barriers averaged 1.0 eV. Six slower ones hadn't ended, and neither search can find a mechanism that wasn't among its routes.", "On our structures, mostly of non-metals, VASP's single points repeated 133 of r²SCAN+rVV10's barriers to 0.008 eV on average (1% of their mean size), and 159 reaction energies to 0.012 eV (1%). A finer k-mesh moved such values by under 0.01 eV on average (under 1%), and by 0.17 eV at most.", "Energies are electronic ones, extrapolated to no smearing, with no zero-point, thermal or entropy terms and no spin–orbit coupling. They hold for this slab and coverage, and the slab's size wasn't varied for this case."], "doubts": ["Some of these results are doubtful; see the notes after them."], "reacting_bonds": {"site_and_mechanism": "SiH₂Cl goes to a surface Si atom and H to the other", "bonds_to_form": ["Si303–Si27", "H305–Si28"], "bonds_to_break": ["Si303–H305"]}, "outcome": "One saddle was found on the path.", "values": [{"quantity": "barrier", "definition": "The energy of the saddle less that of the path's start.", "eV": {"r²SCAN+rVV10": 0.19, "HSE06-D3(BJ)": 0.16, "rev-vdW-DF2": -0.01, "RPBE": 0.18}, "agreement": "The slab's 3 methods with dispersion lie on both sides of zero, and span 0.20 eV, or 105% of r²SCAN+rVV10's value.", "zero_point_term_to_add_eV": {"r²SCAN+rVV10": -0.05}}, {"quantity": "saddle's energy from the gas", "definition": "The energy of the saddle less that of the reactants apart. It's negative where the saddle lies below the gas's level.", "eV": {"r²SCAN+rVV10": -0.1, "HSE06-D3(BJ)": -0.28, "rev-vdW-DF2": -0.3, "RPBE": 0.39}, "agreement": "The slab's 3 methods with dispersion agree on the sign, and span 0.20 eV. RPBE, without dispersion, has the opposite sign to r²SCAN+rVV10.", "zero_point_term_to_add_eV": {"r²SCAN+rVV10": -0.03}}, {"quantity": "reverse barrier", "definition": "The energy of the saddle less that of the path's end.", "eV": {"r²SCAN+rVV10": 2.28, "HSE06-D3(BJ)": 2.3, "rev-vdW-DF2": 2.08, "RPBE": 2.04}, "agreement": "The slab's 3 methods with dispersion span 0.22 eV, or 10% of r²SCAN+rVV10's value.", "zero_point_term_to_add_eV": {"r²SCAN+rVV10": -0.07}}, {"quantity": "largest rise", "definition": "Each method's own largest rise from one state to a later one, between the reactants and the products, among the states that it calculated. In r²SCAN+rVV10 it's from the path's start to the saddle.", "eV": {"r²SCAN+rVV10": 0.19, "HSE06-D3(BJ)": 0.16, "rev-vdW-DF2": 0.0, "RPBE": 0.39}, "agreement": "The slab's 3 methods with dispersion span 0.19 eV, or 100% of r²SCAN+rVV10's value.", "zero_point_term_to_add_eV": {"r²SCAN+rVV10": -0.05}}, {"quantity": "adsorption energy", "definition": "The energy of the path's start less that of the reactants apart. It's negative where the gas binds, before it reacts. Only places near the reacting sites were searched.", "eV": {"r²SCAN+rVV10": -0.29, "HSE06-D3(BJ)": -0.44, "rev-vdW-DF2": -0.3, "RPBE": 0.21}, "agreement": "The slab's 3 methods with dispersion agree on the sign, and span 0.15 eV, or 52% of r²SCAN+rVV10's value. RPBE, without dispersion, has the opposite sign to r²SCAN+rVV10.", "zero_point_term_to_add_eV": {"r²SCAN+rVV10": 0.02}}, {"quantity": "reaction energy", "definition": "The energy of the path's end less that of the reactants apart. It's negative where the step releases energy. The product is the minimum in which this path ends, and may not be the lowest.", "eV": {"r²SCAN+rVV10": -2.37, "HSE06-D3(BJ)": -2.57, "rev-vdW-DF2": -2.38, "RPBE": -1.65}, "agreement": "The slab's 3 methods with dispersion agree on the sign, and span 0.20 eV, or 8% of r²SCAN+rVV10's value. RPBE, without dispersion, has the same sign as r²SCAN+rVV10.", "zero_point_term_to_add_eV": {"r²SCAN+rVV10": 0.04}}], "rate_constants": {"about": "log₁₀ of rates in s⁻¹ over one saddle at one site, by harmonic transition-state theory. Each takes its method's energies, and r²SCAN+rVV10's quantum vibrations of the atoms that the zero-point terms cover, with those under 50 cm⁻¹ raised to that. The spread is that of the methods with dispersion. It isn't the whole error, since tunnelling, other paths, anharmonic motion and the other atoms' entropy are left out. None is given where a barrier is too low for the theory, or from a molecule that the method binds by under 3kT. They haven't been checked against measurements, and aren't rates of growth or etching.", "tables": [{"of": "From the gas over the saddle. It's for a free site and an ideal gas at 1 Torr, and holds while adsorbed molecules mostly desorb again. None is given where they would mostly fill the site.", "rates": [{"celsius": 400, "log10_per_second": {"r²SCAN+rVV10": 3.0, "HSE06-D3(BJ)": 4.3, "rev-vdW-DF2": 4.5, "RPBE": -0.7}, "spread_in_decades": 1.5}, {"celsius": 600, "log10_per_second": {"r²SCAN+rVV10": 3.0, "HSE06-D3(BJ)": 4.0, "rev-vdW-DF2": 4.2, "RPBE": 0.2}, "spread_in_decades": 1.2}, {"celsius": 800, "log10_per_second": {"r²SCAN+rVV10": 3.0, "HSE06-D3(BJ)": 3.9, "rev-vdW-DF2": 4.0, "RPBE": 0.7}, "spread_in_decades": 1.0}, {"celsius": 1000, "log10_per_second": {"r²SCAN+rVV10": 3.1, "HSE06-D3(BJ)": 3.8, "rev-vdW-DF2": 3.9, "RPBE": 1.2}, "spread_in_decades": 0.8}]}, {"of": "From the path's start over the saddle. The molecule can desorb instead, so this doesn't rank gases by how readily they react.", "rates": [{"celsius": 400, "log10_per_second": {"r²SCAN+rVV10": 11.1, "HSE06-D3(BJ)": 11.3, "rev-vdW-DF2": null, "RPBE": null}}, {"celsius": 600, "log10_per_second": {"r²SCAN+rVV10": 11.3, "HSE06-D3(BJ)": 11.5, "rev-vdW-DF2": null, "RPBE": null}}, {"celsius": 800, "log10_per_second": {"r²SCAN+rVV10": null, "HSE06-D3(BJ)": 11.7, "rev-vdW-DF2": null, "RPBE": null}}, {"celsius": 1000, "log10_per_second": {"r²SCAN+rVV10": null, "HSE06-D3(BJ)": 11.8, "rev-vdW-DF2": null, "RPBE": null}}]}, {"of": "Backwards from the path's end over the saddle.", "rates": [{"celsius": 400, "log10_per_second": {"r²SCAN+rVV10": -2.8, "HSE06-D3(BJ)": -3.0, "rev-vdW-DF2": -1.4, "RPBE": -1.1}, "spread_in_decades": 1.6}, {"celsius": 600, "log10_per_second": {"r²SCAN+rVV10": 1.0, "HSE06-D3(BJ)": 0.9, "rev-vdW-DF2": 2.2, "RPBE": 2.4}, "spread_in_decades": 1.3}, {"celsius": 800, "log10_per_second": {"r²SCAN+rVV10": 3.4, "HSE06-D3(BJ)": 3.4, "rev-vdW-DF2": 4.4, "RPBE": 4.5}, "spread_in_decades": 1.0}, {"celsius": 1000, "log10_per_second": {"r²SCAN+rVV10": 5.1, "HSE06-D3(BJ)": 5.0, "rev-vdW-DF2": 5.9, "RPBE": 6.0}, "spread_in_decades": 0.9}]}]}, "notes": ["Where two minima follow each other on the path, the saddle between them wasn't located. They can differ in conformation or in bonding."], "states": {"about": "All of these are r²SCAN+rVV10's, unless a key names another method. An atom's number is its place in the cell, and a bonded neighbour is any atom within about 1.3 times the sum of the covalent radii, which at a saddle can be a mere contact. Energies count from the surface before the step, with any arriving gas far away. An imaginary wavenumber is from DFT's curvature along a direction that the optimiser's model gave, so its size is a lower limit. Stiff vibrations are the harmonic ones above 1300 cm⁻¹, of the atoms around the reacting bonds alone. Bader's charges are left out where their basins were doubtful, and on a slab with covalent bonds between like atoms, where their signs can mislead. Löwdin's are on another scale, and are too positive by the electrons that their orbitals miss, as their mean shows. Atoms' moments are Hirshfeld's. A slab's gap and edges are those of the whole thin slab at its k-points, surface states and underside included, so they aren't the material's own. Those points omit Γ, so they can overstate even the slab's gap, and serve only to compare states. Where a molecule has no bound empty level, its LUMO is a state of its box. The dipole is the whole cell's, and is positive where its positive end is on top.", "in_order": [{"state": "the surface before the step", "is": "a minimum", "stiff_vibrations_per_cm": [2158, 2165], "bonded_neighbours_Å": {"Si27": "Si59 2.32, Si3 2.34, Si58 2.35", "Si28": "Si59 2.32, Si4 2.34, Si60 2.35"}, "loewdin_charges_e": {"Si27": 0.01, "Si28": 0.01, "mean of all atoms": 0.04}, "moments_muB": {"cell": -2.0, "Si27": -0.59, "Si28": -0.59}, "gap_eV": {"r²SCAN+rVV10": 1.11, "HSE06-D3(BJ)": 1.45}, "band_edges_from_the_vacuum_eV": {"r²SCAN+rVV10": {"highest_filled": -5.06, "lowest_empty": -3.95}, "HSE06-D3(BJ)": {"highest_filled": -5.25, "lowest_empty": -3.8}}, "dipole_e_Å": 0.43}, {"state": "the arriving gas", "is": "a molecule of SiH₃Cl", "lengths_Å": {"Si303–H305": 1.48}, "stiff_vibrations_per_cm": [2246, 2255, 2256], "bonded_neighbours_Å": {"Si303": "H306 1.48, H305 1.48, H307 1.48, Cl304 2.05", "H305": "Si303 1.48"}, "loewdin_charges_e": {"Si303": 0.8, "H305": -0.08, "mean of all atoms": 0.06}, "homo_lumo_gap_eV": {"r²SCAN+rVV10": 7.31, "HSE06-D3(BJ)": 7.88}}, {"state": "the path's start", "is": "a minimum", "energy_eV": -0.29, "lengths_Å": {"Si303–Si27": 4.44, "H305–Si28": 3.22, "Si303–H305": 1.48}, "stiff_vibrations_per_cm": [2157, 2164, 2234, 2243, 2248], "bonded_neighbours_Å": {"Si27": "Si59 2.32, Si3 2.34, Si58 2.35", "Si28": "Si59 2.32, Si4 2.34, Si60 2.35", "Si303": "H306 1.48, H305 1.48, H307 1.48, Cl304 2.06", "H305": "Si303 1.48"}, "loewdin_charges_e": {"Si27": 0.0, "Si28": 0.01, "Si303": 0.76, "H305": -0.1, "mean of all atoms": 0.04}, "moments_muB": {"cell": -2.0, "Si27": -0.58, "Si28": -0.55}, "gap_eV": {"r²SCAN+rVV10": 1.07, "HSE06-D3(BJ)": 1.4}, "dipole_e_Å": 0.45}, {"state": "the saddle", "is": "a saddle", "energy_eV": -0.1, "lengths_Å": {"Si303–Si27": 3.49, "H305–Si28": 2.09, "Si303–H305": 1.53}, "angles_deg": {"H305–Si303–Si27": 55, "Si303–H305–Si28": 142}, "imaginary_wavenumber_per_cm": 187, "stiff_vibrations_per_cm": [1797, 2149, 2164, 2245, 2270], "bonded_neighbours_Å": {"Si27": "Si59 2.32, Si3 2.36, Si58 2.37", "Si28": "Si59 2.31, Si4 2.34, Si60 2.34", "Si303": "H306 1.47, H307 1.48, H305 1.53, Cl304 2.07", "H305": "Si303 1.53"}, "loewdin_charges_e": {"Si27": -0.12, "Si28": 0.11, "Si303": 0.74, "H305": -0.1, "mean of all atoms": 0.04}, "moments_muB": {"cell": 0.0, "Si27": 0.29, "Si28": -0.28}, "gap_eV": {"r²SCAN+rVV10": 0.56, "HSE06-D3(BJ)": 0.76}, "dipole_e_Å": 0.34}, {"state": "intermediate 1", "is": "a minimum", "energy_eV": -2.33, "lengths_Å": {"Si303–Si27": 2.36, "H305–Si28": 1.5, "Si303–H305": 3.43}, "stiff_vibrations_per_cm": [2140, 2169, 2180, 2213, 2237], "bonded_neighbours_Å": {"Si27": "Si59 2.35, Si3 2.36, Si303 2.36, Si58 2.38", "Si28": "H305 1.50, Si59 2.34, Si4 2.36, Si60 2.37", "Si303": "H306 1.48, H307 1.48, Cl304 2.08, Si27 2.36", "H305": "Si28 1.50"}, "loewdin_charges_e": {"Si27": -0.04, "Si28": 0.13, "Si303": 0.62, "H305": -0.05, "mean of all atoms": 0.04}, "gap_eV": {"r²SCAN+rVV10": 1.97, "HSE06-D3(BJ)": 2.43}, "dipole_e_Å": 0.29}, {"state": "the path's end", "is": "a minimum", "energy_eV": -2.37, "lengths_Å": {"Si303–Si27": 2.34, "H305–Si28": 1.49, "Si303–H305": 4.34}, "stiff_vibrations_per_cm": [2156, 2157, 2166, 2205, 2227], "bonded_neighbours_Å": {"Si27": "Si303 2.34, Si59 2.35, Si3 2.36, Si58 2.36", "Si28": "H305 1.49, Si59 2.34, Si4 2.36, Si60 2.37", "Si303": "H306 1.48, H307 1.48, Cl304 2.07, Si27 2.34", "H305": "Si28 1.49"}, "loewdin_charges_e": {"Si27": -0.03, "Si28": 0.14, "Si303": 0.62, "H305": -0.05, "mean of all atoms": 0.04}, "gap_eV": {"r²SCAN+rVV10": 1.97, "HSE06-D3(BJ)": 2.43}, "dipole_e_Å": 0.32}]}, "structures": {"about": "Positions in Å of the reacting groups and the atoms that hold them, with the vacuum along +z. The slab is periodic in its plane, so two bonded atoms may be printed a cell apart. The minima and saddles are r²SCAN+rVV10's.", "the path's start": "Si3 8.41 15.39 15.01; Si4 10.82 15.39 15.00; Si27 7.76 13.53 13.74; Si28 11.46 13.55 13.72; Si58 5.76 13.47 12.50; Si59 9.60 13.38 12.33; Si60 13.46 13.47 12.50; Si303 10.43 11.72 16.79; Cl304 12.49 11.79 16.74; H305 9.91 11.33 15.46; H306 10.04 10.73 17.82; H307 9.93 13.06 17.16", "the saddle": "Si3 8.38 15.35 14.96; Si4 10.80 15.42 14.97; Si27 7.79 13.37 13.84; Si28 11.44 13.64 13.60; Si58 5.81 13.46 12.54; Si59 9.54 13.38 12.31; Si60 13.49 13.46 12.49; Si303 9.95 11.92 16.17; Cl304 11.79 11.70 17.07; H305 10.33 12.27 14.73; H306 9.22 10.64 16.28; H307 9.27 13.04 16.86", "the path's end": "Si3 8.41 15.46 14.97; Si4 10.82 15.40 14.99; Si27 7.72 13.55 13.78; Si28 11.47 13.48 13.79; Si58 5.75 13.51 12.48; Si59 9.60 13.34 12.38; Si60 13.45 13.49 12.50; Si303 7.27 12.16 15.61; Cl304 9.01 11.47 16.49; H305 11.50 12.28 14.68; H306 6.38 11.01 15.32; H307 6.59 13.01 16.61"}, "notes_on_the_results": {"doubts": ["The total spin changes between the path's start and the saddle. The crossing between the spin states wasn't calculated, and may lie higher or slow the step.", "The program warned of the electronic state or energy of the saddle (changed order)."]}, "run_times": ["relaxations with the learned potential PET-MAD and D3(BJ) (302 atoms): 51 s on 8 vCPUs (AMD EPYC).", "r²SCAN+rVV10 relaxation in our DFT code, with the learned potential PET-MAD choosing the steps, 2 runs (302 atoms): 612 to 679 s each on 16 vCPUs (AMD EPYC).", "a run of our DFT code that needed more memory, 21 runs (302 to 307 atoms): 149 to 1,267 s each on 16 vCPUs (AMD EPYC, Intel Xeon).", "r²SCAN+rVV10 single point in our DFT code, with a search for lower electronic states, 10 runs (302 to 307 atoms): 276 to 803 s each on 32 vCPUs (AMD EPYC, Intel Xeon).", "r²SCAN+rVV10 single point in our DFT code, with a search for lower electronic states (302 atoms): 1,069 s on 16 vCPUs (AMD EPYC).", "search for the step's paths with the learned potential PET-MAD and D3(BJ) (307 atoms): 2,797 s on 16 vCPUs (Intel Xeon).", "r²SCAN+rVV10 relaxation in our DFT code, with the learned potential PET-MAD choosing the steps, 5 runs (302 to 307 atoms): 470 to 991 s each on 32 vCPUs (AMD EPYC, Intel Xeon).", "r²SCAN+rVV10 relaxation of a molecule in our DFT code, with the learned potential PET-MAD choosing the steps (5 atoms): 15 s on 8 vCPUs (AMD EPYC).", "r²SCAN+rVV10 single point of a molecule in our DFT code, with a search for lower electronic states (5 atoms): 17 s on 8 vCPUs (AMD EPYC).", "r²SCAN+rVV10 search for saddles and their ends in our DFT code, with the learned potential PET-MAD choosing the steps (307 atoms): 25,016 s on 32 vCPUs (AMD EPYC).", "rev-vdW-DF2 single point of a molecule in our DFT code, with a search for lower electronic states (5 atoms): 19 s on 8 vCPUs (AMD EPYC).", "RPBE single point of a molecule in our DFT code, with a search for lower electronic states (5 atoms): 10 s on 8 vCPUs (AMD EPYC).", "HSE06-D3(BJ) single point of a molecule in our DFT code, with a search for lower electronic states (5 atoms): 18 s on 8 vCPUs (AMD EPYC).", "rev-vdW-DF2 single point in our DFT code, with a search for lower electronic states (302 atoms): 524 s on 32 vCPUs (AMD EPYC).", "RPBE single point in our DFT code, with a search for lower electronic states (302 atoms): 738 s on 16 vCPUs (AMD EPYC).", "HSE06-D3(BJ) single point in our DFT code, with a search for lower electronic states (302 atoms): 44 s on one H200.", "rev-vdW-DF2 single points on 4 structures in our DFT code, with a search for lower electronic states (307 atoms): 1,347 s on 32 vCPUs (Intel Xeon).", "RPBE single points on 4 structures in our DFT code, with a search for lower electronic states (307 atoms): 2,461 s on 16 vCPUs (AMD EPYC).", "HSE06-D3(BJ) single points on 4 structures in our DFT code, with a search for lower electronic states (307 atoms): 204 s on one H200.", "r²SCAN+rVV10 force constants by finite differences in our DFT code, 2 runs (307 atoms): 2,323 to 5,423 s each on 16 vCPUs (AMD EPYC).", "r²SCAN+rVV10 force constants by finite differences in our DFT code (5 atoms): 81 s on 8 vCPUs (AMD EPYC).", "r²SCAN+rVV10 force constants by finite differences in our DFT code, 3 runs (302 to 307 atoms): 2,759 to 4,783 s each on 32 vCPUs (AMD EPYC)."]}